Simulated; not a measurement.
{"formula": "Sr2CaRuO6", "space_group": "P2_1/c", "property": "orbital make-up of the electronic states", "method": {"name": "r²SCAN, with Löwdin's projections of the states", "program": "our DFT code", "known_error": "In our tests on 61 crystals, our DFT code and VASP agreed within 0.05 eV on a centre and 1 point on a share nine times in ten, but another choice of orbitals often changes a share by 10 to 60% of itself, and typically moves a centre by 0.1 eV, or by 0.3 for an early metal's d and 0.7 for a metal's p."}, "notes": ["Our DFT code projects the states on free atoms' orbitals, made orthogonal by Löwdin's method, and our own script averages over energy, so counts and shares are approximate.", "A shell's centre is the mean energy of the middle 80% of its filled states, over all its element's atoms, and its marks are the means around their 10% and 90% points. Its count includes its share of the bonds, so a formally empty shell has one too.", "What a shell has below the lowest energy that is counted, as in the 2s bands of N, O and F, is left out, so its count can be short.", "Energies are from the Fermi level, and states are counted down to −12 eV. A shell may have gaps between its marks, so its centre is a mean and needn't be a level. Weight in a distant band can pull a mark far out, and the centre too.", "Densities of states are of both spins, and are converged to about 5%, except beside narrow peaks and in dips. Those at the Fermi level are averaged over about 0.1 eV, so beside a steep edge they take in its tail.", "The rest of the states lies in shells that aren't named, such as most elements' outer s, or in no orbital, as between the atoms. Most metals' empty p shells aren't projected on, so their neighbours' counts and shares take in part of that weight.", "The empty d shells of Sr and Ca are projected on for the shares, and not for the counts.", "The d shells of Sr and Ca are wide enough to take in part of the neighbours' states, so their weight at the Fermi level can be too high.", "The remaining notes are on the crystal's structure and ground state.", "Without a U, r²SCAN can turn an insulating oxide or halide with moments into a metal.", "r²SCAN can give a metal moments that are too large, or that the real one lacks, and can choose the wrong order."], "caution": "The crystal's structure or ground state is in some doubt; see the notes after the results.", "structure": {"cell": {"a": 5.737, "b": 5.834, "c": 9.93, "beta": 124.93}, "sites": [["Sr", "4e", 0.2594, 0.0438, 0.7492], ["Ca", "2a", 0, 0, 0], ["Ru", "2d", 0.5, 0, 0.5], ["O", "4e", 0.1952, 0.0215, 0.2724], ["O", "4e", 0.2721, 0.6906, 0.0402], ["O", "4e", 0.3584, 0.2329, 0.0436]], "relaxed_in": "r²SCAN", "starting_structure": "a calculated one from the Alexandria database"}, "values": {"filled_shells": {"Ru 4d": {"electrons_per_atom": 5.4, "centre_eV": -4.89, "lower_mark_eV": -5.8, "upper_mark_eV": -0.7}, "O 2p": {"electrons_per_atom": 5.1, "centre_eV": -2.49, "lower_mark_eV": -5.2, "upper_mark_eV": -1.0}}, "states_at_the_fermi_level_per_eV_per_atom": 0.47, "mean_states_per_eV_per_atom_in_ranges_from_the_fermi_level": {"−1.5 to 0 eV": 0.62, "−0.3 to 0 eV": 0.46, "0 to 0.3 eV": 0.33, "0 to 1.5 eV": 0.26}, "shares_at_the_fermi_level_percent": {"O 2p": 55, "Ru 4d": 38, "Sr 4d": 3, "Ca 3d": 1, "the rest": 3}, "states_at_the_fermi_level_per_eV_per_atom_of_its_element": {"Sr 4d": 0.078, "Ca 3d": 0.027, "Ru 4d": 1.8, "O 2p": 0.43}}, "ground_state": {"method": "r²SCAN", "program": "our DFT code", "energy_above_hull_meV_per_atom": 0, "magnetic_order": "ferromagnetic", "kind_of_order_is_decided_in_this_method": false}, "notes_on_the_results": {"notes": ["Within 1.5 eV of the Fermi level the density of states, per eV and atom and averaged over about 0.1 eV, is highest (1.39) at −1.45 eV. It stays above half of that from −2.38 to −0.98 eV, which reaches beyond those 1.5 eV. Unaveraged, it is under 0.002, as in a gap or a very light band, from about +0.27 to +0.62 eV.", "The remaining notes are on the crystal's structure and ground state.", "The magnetic order is undecided, since the lowest states are too close to rank with confidence.", "The ground state leaves out spin–orbit coupling, which is strong on Ru, and can change or remove the moments, and with them the order and any gap."]}, "run_times": {"this_property": ["Our DFT code, r²SCAN single point with density of states, 2 runs (20 atoms, 180 k-points, 1,056-point k-mesh for the density of states, spin-polarised): 2.2 to 2.8 min each on 16 vCPUs (AMD EPYC).", "Of these, the runs added for the analysis of the shells (methods run: r²SCAN) used 35 vCPU-minutes.", "Of these, the runs added for the analysis of the Fermi level (methods run: r²SCAN) used 44 vCPU-minutes.", "A calculation may also rest on runs that weren't added for it."]}}